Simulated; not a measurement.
{"formula": "NiNF", "space_group": "P-3m1", "property": "band gap and magnetic moments under pressure", "method": {"name": "r²SCAN+rVV10, from cells of slightly less and more volume with the shape and atoms relaxed, at 0 K", "program": "dft", "known_error": "In our tests of r²SCAN on nine mostly stiff crystals without moments, the gap's dE/d ln V was on average 1.0 eV from the measured one and its dE/dP 7 meV per GPa, though a soft crystal's error per GPa can be many times that, and those tests say nothing of a magnet's slopes."}, "notes": ["Its molecules, chains or layers are only weakly bound to one another, so the modulus, and any slope per GPa, is rough.", "The remaining notes are on the crystal's structure and ground state.", "Without a U, the gap in r²SCAN+rVV10 of a compound with moments on an open d shell can be several times too narrow.", "r²SCAN+rVV10 can choose the wrong magnetic order, or give one to a crystal that really has none."], "caution": "Some of these results are doubtful; see the notes after them.", "values": {"gap_slope_with_pressure_meV_per_GPa": -8.1, "gap_slope_with_log_volume_eV": 0.52, "least_direct_gap_slope_with_log_volume_eV": 1.8, "log_moment_slope_with_log_volume": 0.41, "hydrostatic_bulk_modulus_GPa": 64.9}, "structure": {"cell": {"a": 2.982, "c": 7.611}, "sites": [["Ni", "2d", "1/3", "2/3", 0.2142], ["N", "2c", 0, 0, 0.082], ["F", "2d", "1/3", "2/3", 0.6471]], "relaxed_in": "r²SCAN+rVV10", "starting_structure": "a calculated one from the Alexandria database"}, "ground_state": {"method": "r²SCAN+rVV10", "program": "dft", "energy_above_hull_meV_per_atom": 152, "band_gap_eV": 0.42, "magnetic_order": "ferromagnetic", "kind_of_order_is_decided_in_this_method": false}, "notes_on_the_results": {"notes": ["With 2% less and more volume (steps of 0.02 in ln V), and the shape and atoms relaxed, in the same magnetic order, the pressure changes by +1.48 and −1.11 GPa, which is a bulk modulus of 64.9 GPa. Each 1% of volume changes a by 0.15% and c by 0.69%.", "The r²SCAN+rVV10 gap changes by −9 meV when squeezed and by +12 meV when stretched, so dE/d ln V is 0.52 eV and dE/dP is −8.1 meV per GPa.", "The least direct gap changes by −37 meV when squeezed and by +35 meV when stretched, so its dE/d ln V is 1.80 eV and its dE/dP is −27.7 meV per GPa.", "The integral of the spin density's size, which is 0.57 μB per atom, changes by −0.85% when squeezed and by +0.79% when stretched, so d ln m/d ln V is 0.41. The net moment doesn't change.", "A slope of under 1 eV in the volume is within the method's error, so even its sign is unsure.", "The remaining notes are on the crystal's structure and ground state.", "The magnetic order is undecided, since the lowest states are too close to rank with confidence.", "The gap depends on the order: in r²SCAN+rVV10 and on the same k-points, another state, with opposed spins and no net moment, has a gap that is 0.08 eV wider."]}, "run_times": {"this_property": ["r²SCAN+rVV10 relaxation in a fixed cell, 7 runs (6 atoms, 735 k-points, spin-polarised): from 6 s (1 step) to 12 s (5 steps) on 16 vCPUs (AMD EPYC), summing to 57 s.", "r²SCAN+rVV10 single point with band energies, 3 runs (6 atoms, 735 k-points, bands at 63 k-points, spin-polarised): 13 to 14 s each on 4 vCPUs (AMD EPYC), summing to 41 s.", "Together these used 18 vCPU-minutes."]}}